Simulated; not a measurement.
{"formula": "La6SiAs2Se3", "space_group": "C2/m", "property": "orbital make-up of the electronic states", "method": {"name": "r²SCAN+rVV10, with Löwdin's projections of the states", "program": "our DFT code", "known_error": "In our tests on 61 crystals, our DFT code and VASP agreed within 0.05 eV on a centre and 1 point on a share nine times in ten, but another choice of orbitals often changes a share by 10 to 60% of itself, and typically moves a centre by 0.1 eV, or by 0.3 for an early metal's d and 0.7 for a metal's p."}, "notes": ["Our DFT code projects the states on free atoms' orbitals, made orthogonal by Löwdin's method, and our own script averages over energy, so counts and shares are approximate.", "A shell's centre is the mean energy of the middle 80% of its filled states, over all its element's atoms, and its marks are the means around their 10% and 90% points. Its count includes its share of the bonds, so a formally empty shell has one too.", "Energies are from the Fermi level, and states are counted down to −12 eV, or −17 for La 5d, Si 3p, As 4s, As 4p and Se 4p. A shell may have gaps between its marks, so its centre is a mean and needn't be a level. Weight in a distant band can pull a mark far out, and the centre too.", "Densities of states are of both spins, and are converged to about 5%, except beside narrow peaks and in dips. Those at the Fermi level are averaged over about 0.1 eV, so beside a steep edge they take in its tail.", "The rest of the states lies in shells that aren't named, such as most elements' outer s, or in no orbital, as between the atoms. Most metals' empty p shells aren't projected on, so their neighbours' counts and shares take in part of that weight.", "The d shell of La is wide enough to take in part of the neighbours' states, so its weight in the filled states and at the Fermi level can be too high.", "The f shell of La is empty in the free atom, so its count is mixed in from other states, and its weight in the filled states and at the Fermi level depends much on the projection.", "These states are calculated without spin–orbit coupling, which would split Se 4p."], "values": {"filled_shells": {"La 5d": {"electrons_per_atom": 2.0, "centre_eV": null, "lower_mark_eV": null, "upper_mark_eV": -0.6}, "La 4f": {"electrons_per_atom": 0.2, "centre_eV": -2.18, "lower_mark_eV": -4.5, "upper_mark_eV": -0.3}, "Si 3p": {"electrons_per_atom": 3.0, "centre_eV": -1.29, "lower_mark_eV": -1.9, "upper_mark_eV": -1.0}, "As 4s": {"electrons_per_atom": 1.5, "centre_eV": -10.47, "lower_mark_eV": -10.5, "upper_mark_eV": -10.4}, "As 4p": {"electrons_per_atom": 3.8, "centre_eV": -2.48, "lower_mark_eV": -3.3, "upper_mark_eV": -2.1}, "Se 4p": {"electrons_per_atom": 4.5, "centre_eV": -4.06, "lower_mark_eV": -4.6, "upper_mark_eV": -3.1}}, "states_at_the_fermi_level_per_eV_per_atom": 0.33, "mean_states_per_eV_per_atom_in_ranges_from_the_fermi_level": {"−1.5 to 0 eV": 0.41, "−0.3 to 0 eV": 0.29, "0 to 0.3 eV": 0.37, "0 to 1.5 eV": 0.7}, "shares_at_the_fermi_level_percent": {"La 5d": 75, "La 4f": 11, "Se 4p": 4, "Si 3p": 3, "As 4p": 3, "the rest": 4}, "states_at_the_fermi_level_per_eV_per_atom_of_its_element": {"La 5d": 0.5, "La 4f": 0.074, "Si 3p": 0.13, "As 4s": 0.001, "As 4p": 0.063, "Se 4p": 0.052}}, "structure": {"cell": {"a": 18.957, "b": 4.342, "c": 8.707, "beta": 103.4}, "sites": [["La", "4i", 0.1631, 0, 0.0864], ["La", "4i", 0.1682, 0, 0.5783], ["La", "4i", 0.4986, 0, 0.7576], ["Si", "2a", 0, 0, 0], ["As", "4i", 0.3324, 0, 0.665], ["Se", "2c", 0, 0, 0.5], ["Se", "4i", 0.3324, 0, 0.1677]], "relaxed_in": "r²SCAN+rVV10", "starting_structure": "a calculated one from the Alexandria database"}, "ground_state": {"method": "r²SCAN+rVV10", "program": "our DFT code", "energy_above_hull_meV_per_atom": 7, "magnetic_order": "none"}, "notes_on_the_results": {"notes": ["Part of La 5d lies far down, among the s bands, which pull its lower mark down to −8.1 eV, and can pull its centre too, which comes out at −2.85 eV, so neither is given as a value.", "Within 1.5 eV of the Fermi level the density of states, per eV and atom and averaged over about 0.1 eV, is highest (1.31) at the upper end of that range. Within 1.5 eV of the Fermi level it is lowest (0.10) at −0.75 eV."]}, "run_times": {"this_property": ["Our DFT code, r²SCAN+rVV10 single point with density of states (12 atoms, 405 k-points, 2,048-point k-mesh for the density of states): 2.5 min on 16 vCPUs (AMD EPYC)."]}}